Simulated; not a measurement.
{"formula": "CaCoRhGe2", "space_group": "I-4m2", "property": "plasma frequency and Fermi velocity", "method": {"name": "r²SCAN", "program": "The DFT code and BoltzTraP2 26.3.1", "known_error": "In our tests on 28 metals, its plasma frequencies missed the measured ones by 13% in the median and were mostly too high, most of all in the magnets Fe and FeSn, at 1.7 and 2.6 times the measured."}, "notes": ["BoltzTraP2 interpolated the bands from 853 irreducible k-points. The sums over the Fermi surface are at 300 K, without spin–orbit coupling, averaged over magnetic domains. The plasma frequency is Drude's, unscreened. All electrons are taken to have one mean free path λ, which isn't calculated. Correlations that make electrons heavier are left out.", "These are the figures of the magnetic order that is given, and can change much with that order.", "The remaining notes are on the crystal's structure and ground state.", "r²SCAN puts the magnetic metals Cr, Fe and Co too low in energy beside many of their compounds, so one that has been made can seem unstable, most of all where that element is among its competing phases."], "caution": "The crystal's structure or ground state is in some doubt; see the notes after the results.", "structure": {"cell": {"a": 4.047, "c": 10.379}, "sites": [["Ca", "2a", 0, 0, 0], ["Co", "2c", 0, 0.5, 0.25], ["Rh", "2d", 0, 0.5, 0.75], ["Ge", "4e", 0, 0, 0.3719]], "relaxed_in": "r²SCAN", "starting_structure": "a calculated one from the Open Quantum Materials Database"}, "values": {"plasma_frequency_eV": 3.65, "rms_fermi_velocity_1e5_m_per_s": 5.31, "resistivity_times_mean_free_path_1e-16_ohm_m2": 20.3, "lowest_plasma_frequency_eV": 3.24, "highest_plasma_frequency_eV": 4.37, "resistivity_times_mean_free_path_along_best_axis_1e-16_ohm_m2": 15.7, "resistivity_times_mean_free_path_along_worst_axis_1e-16_ohm_m2": 23.8}, "ground_state": {"method": "r²SCAN", "program": "dft", "energy_above_hull_meV_per_atom": 24, "magnetic_order": "antiferromagnetic", "kind_of_order_is_decided_in_this_method": false}, "notes_on_the_results": {"notes": ["The plasma frequency is 3.24 eV in the ab plane and 4.37 along c, with a root mean square of 3.65. On their own k-mesh, these sums have 0.31 states per eV and atom at the Fermi level.", "The resistivity times λ is 23.8 × 10⁻¹⁶ Ω m² in the ab plane and 15.7 along c, with a harmonic mean of 20.3.", "The remaining notes are on the crystal's structure and ground state.", "The magnetic order is undecided, since the lowest states are too close to rank with confidence. Only some starts reach its moments, and DFT often gives such a metal moments that the real one lacks, so this one's may not be real."]}, "run_times": {"this_property": ["r²SCAN single point with band energies, 6 runs (10 atoms, 576 k-points, spin-polarised): from 57 s (bands at 134 k-points) to 3.0 min (bands at 320 k-points) on 16 vCPUs (AMD EPYC), summing to 11 min.", "BoltzTraP2, band interpolation and Boltzmann transport, 3 runs (10 atoms, 12 bands): from 6 s (134 irreducible k-points) to 10 s (853 irreducible k-points) on 4 vCPUs (AMD EPYC), summing to 22 s.", "Together these used 2.8 vCPU-hours."]}}